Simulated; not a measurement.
{"material": "Im-3m Ra(100) on Fm-3m TaC(100)", "family": "joints between two conductors", "design": {"substrate": "TaC", "film": "Ra", "fit": 1}, "method": "One abrupt interface between two stoichiometric slabs in vacuum, at 0 K, with the film strained to the substrate. Indices are on the axes of each space group's standard setting. Each crystal was relaxed beforehand in r²SCAN+rVV10 in VASP. The learned potential PET-MAD ranked its faces and endings, and with D3 chose the arrangement, and but for magnetic metals and some other magnets set the film's thinning and inner displacements and each slab's far face, which DFT holds as they are. r²SCAN+rVV10 in our DFT code (PAW, 480 eV, dipole correction) relaxed up to 6 Å on each side of the interface, and the same atoms of each slab alone, for up to three pairs of endings. The values are those of the pair with the highest work of separation less the cost of its two cuts, which is the potential's less what the bare slabs gain in DFT.", "check_against_measurements": {"summary": "The works were compared with published values for 30 pairs. The 6 pairs of solid elements, whose values rest on estimated surface energies, were 0.27 J/m² off (root mean square), but the 24 of a metal on a carbide, nitride or boride, mostly measured as liquid drops and then raised by 28% (the median by which the solid metals' calculated surface energies exceed their liquids' measured surface tensions), were 1.3 J/m² too high on average, and their differences hardly beat predicting none (1.15 against 1.26 J/m²). The work functions of 41 faces, nearly all of elements, were 0.31 eV off, and 0.11 eV too low on average. Works between other compounds, and the distance, are unchecked. About a fifth of the library was added after this comparison: most of its magnets, ordered alloys and semimetals, every crystal of over 24 atoms, and those with Pr, Nd or a noble gas.", "properties": {"work of separation": {"bar": "missed, with an error in a change of 1.18 J/m², against a bar of 0.45 and 1.44 for predicting no change", "least_change_taken_as_resolved": "1.45 J/m²"}, "contact potential": {"bar": "missed, with an error in a change of 0.41 eV, against a bar of 0.30 and 0.82 for predicting no change", "least_change_taken_as_resolved": "0.45 eV"}}}, "warnings": ["Nothing tests how far the two crystals would react in time, or whether this interface could be grown. Other faces, endings or oxygen contents can give very different values."], "substrate": {"formula": "TaC", "space_group": "Fm-3m", "lattice_lengths_A": [4.455, 4.455, 4.455], "face": "(100)", "cells_in_the_ending": 1, "outer_planes_before_relaxing": "TaC, TaC at 2.2 Å", "on_the_relaxed_bare_face": "each element's outermost atom lies at a depth of 0.0 Å for C and 0.2 Å for Ta", "bare_work_function_eV": 3.59}, "film": {"formula": "Ra", "space_group": "Im-3m", "lattice_lengths_A": [5.197, 5.197, 5.197], "face": "(100)", "cells_in_the_ending": 1, "outer_planes_before_relaxing": "Ra, Ra at 2.6 Å", "note": "The lattice lengths are the unstrained crystal's, and the bare levels the strained film's.", "bare_work_function_eV": 2.27}, "fit": "2 cells of Ra(100) on 5 of TaC(100), with [011] along [01-3], in 49.6 Å² and 70 atoms; the film is strained by −4.2% and −4.2% in the plane and +3.3% along its normal", "values": {"work_of_separation_J_per_m2": 0.94, "shortest_distance_across_A": 3.06, "contact_potential_eV": -1.31}, "standard_errors": {}, "definitions": {"work_of_separation_J_per_m2": "The energy to part the interface into two relaxed slabs, with the film still strained.", "shortest_distance_across_A": "The shortest distance between an atom of the substrate and one of the film.", "contact_potential_eV": "The film's work function less the substrate's, on the bare faces that join."}, "search": ["the learned potential PET-MAD, with D3's dispersion, relaxed 32 placings, and has a work of separation of 1.00 J/m² for this one", "TaC ends, before relaxing and in one cell of its face, in TaC, TaC at 2.2 Å"], "other_endings": [], "bonding": "shortest distance across 3.06 Å (Ra–C, the film's atom first); contacts within 1.17 times their covalent radii and 0.7 Å of both atoms' shortest: Ra–C 4.0 per nm² at 3.06–3.07 Å, Ra–Ta 4.0 per nm² at 3.40–3.41 Å", "structure": {"cell_A": [[3.15, 6.301, 0.0], [-6.301, 3.15, 0.0], [0.0, 0.0, 38.4]], "symbols": "Ta C Ta C Ta C Ta C Ta C Ta C Ta C Ta C Ta C Ta C Ta C Ta C Ta C Ta C Ta C Ta C Ta C Ta C Ta C Ta C Ta C Ta C Ta C Ta C Ta C Ta C Ta C Ta C Ta C Ta C Ra Ra Ra Ra Ra Ra Ra Ra Ra Ra", "substrate_atoms": 60, "positions_from_the_learned_potential_A": [[-1.57, 4.73, 6.75], [-3.15, 6.3, 6.53], [-3.15, 3.15, 8.89], [-1.57, 4.73, 8.81], [-1.58, 4.73, 11.06], [-0.0, 3.15, 11.06], [-3.15, 3.15, 13.3], [-1.58, 4.72, 13.26], [-1.57, 4.72, 15.44], [-3.15, 3.15, 15.51], [-3.12, 3.13, 17.56], [-1.58, 4.72, 17.86], [-1.57, 7.88, 6.75], [-6.3, 3.15, 6.53], [-3.15, 6.3, 8.89], [-1.57, 7.88, 8.81], [-1.58, 7.88, 11.06], [-0.0, 6.3, 11.06], [-3.15, 6.3, 13.32], [-1.58, 7.87, 13.25], [-1.59, 7.87, 15.43], [-3.16, 6.3, 15.54], [-3.14, 6.31, 17.61], [-1.57, 7.87, 17.84], [-4.72, 4.73, 6.75], [0.0, 3.15, 6.53], [-6.3, 3.15, 8.89], [-4.72, 4.73, 8.81], [-4.73, 4.73, 11.06], [-3.15, 3.15, 11.06], [-3.15, 9.45, 13.31], [-4.73, 4.72, 13.27], [-4.72, 4.72, 15.47], [-3.15, 9.45, 15.53], [-3.15, 9.45, 17.59], [-4.72, 4.71, 17.9], [1.58, 4.73, 6.75], [0.0, 6.3, 6.53], [0.0, 3.15, 8.89], [1.58, 4.73, 8.81], [1.58, 4.73, 11.06], [-3.15, 6.3, 11.06], [0.0, 3.15, 13.32], [1.58, 4.72, 13.27], [1.58, 4.72, 15.47], [0.0, 3.15, 15.54], [-0.01, 3.13, 17.6], [1.56, 4.73, 17.9], [-1.57, 1.58, 6.75], [-3.15, 3.15, 6.53], [0.0, 6.3, 8.89], [-1.57, 1.58, 8.81], [-1.58, 1.58, 11.06], [3.15, 6.3, 11.06], [0.0, 6.3, 13.3], [-1.57, 1.58, 13.25], [-1.57, 1.57, 15.43], [-0.0, 6.3, 15.51], [-0.03, 6.32, 17.56], [-1.58, 1.57, 17.83], [-3.96, 3.9, 31.87], [-0.82, 2.32, 28.88], [-3.96, 3.89, 26.15], [-0.91, 2.35, 23.54], [-4.16, 4.05, 20.71], [0.77, 5.47, 31.87], [-2.39, 7.04, 28.88], [0.76, 5.46, 26.15], [-2.29, 7.01, 23.54], [0.96, 5.33, 20.71]], "relaxed_positions_A": [[-1.57, 4.73, 6.75], [-3.15, 6.3, 6.53], [-3.15, 3.15, 8.89], [-1.57, 4.73, 8.81], [-1.58, 4.73, 11.06], [0.0, 3.15, 11.06], [-3.15, 3.15, 13.3], [-1.58, 4.73, 13.27], [-1.58, 4.73, 15.48], [-3.15, 3.15, 15.5], [-3.13, 3.14, 17.56], [-1.57, 4.73, 17.86], [-1.57, 7.88, 6.75], [-6.3, 3.15, 6.53], [-3.15, 6.3, 8.89], [-1.57, 7.88, 8.81], [-1.58, 7.88, 11.06], [0.0, 6.3, 11.06], [-3.15, 6.3, 13.32], [-1.58, 7.88, 13.26], [-1.59, 7.89, 15.47], [-3.15, 6.3, 15.54], [-3.14, 6.32, 17.63], [-1.57, 7.88, 17.8], [-4.72, 4.73, 6.75], [0.0, 3.15, 6.53], [-6.3, 3.15, 8.89], [-4.72, 4.73, 8.81], [-4.73, 4.73, 11.06], [-3.15, 3.15, 11.06], [-3.15, 9.45, 13.31], [-4.72, 4.73, 13.27], [-4.72, 4.73, 15.49], [-3.15, 9.45, 15.53], [-3.15, 9.45, 17.61], [-4.72, 4.72, 17.82], [1.58, 4.73, 6.75], [0.0, 6.3, 6.53], [0.0, 3.15, 8.89], [1.58, 4.73, 8.81], [1.58, 4.73, 11.06], [-3.15, 6.3, 11.06], [0.0, 3.15, 13.31], [1.57, 4.73, 13.27], [1.57, 4.72, 15.49], [0.0, 3.15, 15.54], [-0.01, 3.13, 17.62], [1.57, 4.73, 17.82], [-1.57, 1.58, 6.75], [-3.15, 3.15, 6.53], [0.0, 6.3, 8.89], [-1.57, 1.58, 8.81], [-1.58, 1.58, 11.06], [3.15, 6.3, 11.06], [-0.0, 6.3, 13.3], [-1.58, 1.58, 13.26], [-1.57, 1.57, 15.47], [-0.0, 6.3, 15.51], [-0.02, 6.32, 17.56], [-1.58, 1.57, 17.8], [-3.96, 3.91, 32.4], [-0.82, 2.33, 29.41], [-3.97, 3.9, 26.68], [-0.82, 2.3, 23.85], [-4.04, 4.0, 20.72], [0.76, 5.48, 32.4], [-2.4, 7.06, 29.41], [0.76, 5.47, 26.68], [-2.39, 7.07, 23.85], [0.83, 5.37, 20.72]], "largest_force_eV_per_A": 0.058}, "run_times": ["structure search with the learned potential PET-MAD and D3 (70 atoms): 80 s on 16 vCPUs (Intel Xeon).", "r²SCAN+rVV10 relaxation of a slab in our DFT code, 2 runs (10 to 70 atoms): 23 to 1,382 s each on 16 vCPUs (Intel Xeon).", "r²SCAN+rVV10 single point of a slab in our DFT code, 2 runs (10 to 70 atoms): 52 to 1,523 s each on 16 vCPUs (Intel Xeon).", "r²SCAN+rVV10 relaxation of a slab in our DFT code (60 atoms): 45 s on 16 vCPUs (AMD EPYC).", "r²SCAN+rVV10 single point of a slab in our DFT code (60 atoms): 48 s on 16 vCPUs (AMD EPYC)."]}